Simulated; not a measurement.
{"formula": "Pd4GaSi", "space_group": "Pnma", "property": "Bader charges", "method": {"name": "r²SCAN, with Bader's analysis of the density", "program": "our DFT code", "known_error": "In our tests on over 100 crystals, our DFT code's and VASP's mean charges of an element differed by 0.01 e in the median, and by about 0.3 e at most, in perchlorates, where our DFT code's match a calculation with all the electrons."}, "notes": ["Sites are numbered by element in the order of the structure's list, and are given only where an element's atoms differ by 0.05 e or more.", "A Bader charge is not an oxidation state: in a salt it's usually smaller, and in an alloy it also counts how the atoms share the space.", "Our own script averages the atoms' charges, and gives any maximum of the density on a bond between two like atoms of a non-metal or metalloid to those atoms.", "Electrons between the atoms, as in an electride, count as an atom's unless the density has a maximum there."], "structure": {"cell": {"a": 6.581, "b": 3.523, "c": 15.084}, "sites": [["Pd", "4c", 0.0074, 0.25, 0.0687], ["Pd", "4c", 0.0593, 0.25, 0.7872], ["Pd", "4c", 0.117, 0.25, 0.3486], ["Pd", "4c", 0.1382, 0.25, 0.5499], ["Ga", "4c", 0.2494, 0.25, 0.1917], ["Si", "4c", 0.2507, 0.25, 0.941]], "relaxed_in": "r²SCAN", "starting_structure": "a calculated one from the Alexandria database"}, "values": {"mean_charges_e": {"Pd": -0.37, "Ga": 0.59, "Si": 0.87}, "charges_of_unlike_sites_e": {"Pd1": -0.44, "Pd2": -0.28, "Pd3": -0.48, "Pd4": -0.27}, "mean_basin_volumes_Å3": {"Pd": 16.3, "Ga": 12.2, "Si": 9.9}}, "ground_state": {"method": "r²SCAN", "program": "our DFT code", "energy_above_hull_meV_per_atom": 0, "magnetic_order": "none"}, "run_times": {"this_property": ["Our DFT code, r²SCAN single point with Bader charges (24 atoms, 288 k-points): 66 s on 16 vCPUs (Intel Xeon)."]}}